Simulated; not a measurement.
{"formula": "ZnMnSnO4", "space_group": "Imma", "property": "relaxed structure and formation energy", "method": {"name": "r²SCAN+U (U = 1.7 eV on Mn)", "program": "dft", "known_error": "On oxides and halides with a U in our tests, it missed measured formation enthalpies by 0.03 eV per atom and volumes by 1% on average. Its competing phases and elements may have used any of our builds. Put on one zero, their energies agreed within 0.13 meV per atom in nine of ten, but about one magnetic run in fifty ended in another state."}, "notes": ["A learned potential took the relaxation's first steps, and DFT finished it. No distortion of lower symmetry was looked for, except any that an order of spins or orbitals brings, so the crystal may be unstable against one.", "The values with spin–orbit coupling rest on a further run, with no atom moved and the spins started along c. All the others leave it out.", "The hull is built from a list of measured and predicted phases of these elements, in the same method. Most of those were relaxed by a learned potential and then loosely by DFT, which in a few left the potential's cell as it was.", "The energies of the metals with a U, and of O₂, F₂ and Cl₂, each have a shift that is fitted to measured formation enthalpies.", "A label such as O1 counts that element's sites, in the structure's order.", "The formation energy is relative to hcp Zn, Mn's fitted energy, grey Sn and O₂'s fitted energy.", "Its gap is called direct or indirect in the zone of the magnetic cell, which is twice as large as the crystal's primitive cell and folds its bands.", "In our tests on oxides of divalent Mn or Ni, the gap in r²SCAN with a U was mostly too narrow, by up to 1.8 eV.", "r²SCAN+U can choose the wrong magnetic order, or give one to a crystal that really has none."], "caution": "Some of these results are doubtful; see the notes after them.", "structure": {"cell": {"a": 6.055, "b": 6.308, "c": 8.841}, "sites": [["Zn", "4e", 0, 0.25, 0.6431], ["Mn", "4c", 0.25, 0.25, 0.25], ["Sn", "4a", 0, 0, 0], ["O", "8h", 0, 0.0086, 0.2305], ["O", "8i", 0.2322, 0.25, 0.9992]], "relaxed_in": "r²SCAN+U (U = 1.7 eV on Mn)", "before_relaxation": {"source": "a calculated one from the Alexandria database", "space_group": "Imma", "cell": {"a": 6.187, "b": 6.386, "c": 8.934}, "sites": [["Zn", "4e", 0, 0.25, 0.6432], ["Mn", "4c", 0.25, 0.25, 0.25], ["Sn", "4a", 0, 0, 0], ["O", "8h", 0, 0.0114, 0.2316], ["O", "8i", 0.2316, 0.25, 0.9991]]}}, "values": {"formation_energy_eV_per_atom": -1.881, "energy_above_hull_meV_per_atom": 26, "band_gap_eV": 0.17, "gap_is_direct": true, "least_direct_gap_eV": 0.17, "density_g_per_cm3": 5.96, "volume_Å3_per_atom": 12.06, "magnetic_order": "antiferromagnetic", "kind_of_order_is_decided_in_this_method": true, "net_moment_μB_per_formula_unit": 0.0, "formation_energy_with_spin_orbit_eV_per_atom": -1.877, "band_gap_with_spin_orbit_eV": 0.17, "dimensions_of_bonding": 3, "is_polar": false, "nearest_neighbours_Å": {"Zn–O": 1.98, "Sn–O": 2.04, "Mn–O": 2.15}, "neighbours": {"Zn": "4 O (2 at 1.98 and 2 at 2.05 Å) [ZnO₄ tetrahedron, angles 104 to 111°]", "Mn": "6 O (4 at 2.15 and 2 at 2.22 Å) [MnO₆ octahedron, angles 83 to 97°]", "Sn": "6 O (2 at 2.04 and 4 at 2.11 Å) [SnO₆ octahedron, angles 83 to 97°]", "O1": "1 Zn at 1.98 Å, 1 Sn at 2.04 Å and 2 Mn at 2.15 Å", "O2": "1 Zn at 2.05 Å, 2 Sn at 2.11 Å and 1 Mn at 2.22 Å"}, "shortest_distances_of_other_pairs_Å": {"Mn–Mn": 3.03, "Mn–Sn": 3.11, "Sn–Sn": 3.15, "Zn–Sn": 3.53, "Zn–Zn": 3.57, "Zn–Mn": 3.62}, "lowest_mixture_of_other_formulas": [{"formula": "Mn2SnO4", "space_group": "Imma", "share_of_atoms": 0.5, "formation_energy_eV_per_atom": -1.989, "structure_is_from": "the Materials Project"}, {"formula": "ZnO", "space_group": "P6_3mc", "share_of_atoms": 0.286, "formation_energy_eV_per_atom": -1.71, "structure_is_from": "the Materials Project"}, {"formula": "SnO2", "space_group": "P4_2/mnm", "share_of_atoms": 0.214, "formation_energy_eV_per_atom": -1.968, "structure_is_from": "the Materials Project"}], "energy_above_that_mixture_meV_per_atom": 24}, "notes_on_the_results": {"notes": ["Through its 4 O, Zn shares corners with 6 Mn and 6 Sn. Through its 6 O, Mn shares edges with 2 Mn and 4 Sn, and corners with 6 Zn. Through its 6 O, Sn shares edges with 4 Mn and 2 Sn, and corners with 6 Zn.", "The crystal lies 26 meV per atom above another structure of this formula, one from OQMD in space group P4_122. That structure has a formation energy of −1.907 eV per atom and 12.1 Å³ per atom, and is listed with 28 atoms in its primitive cell. On its own mesh of k-points, that structure's gap is 1.7 eV in r²SCAN+U (a full calculation may find another magnetic order, and a gap that differs by about 1 eV).", "Occupations of the d shells' natural orbitals, out of 1 for each spin, with U = 1.7 eV on Mn: Mn, majority 1.00 × 2, 0.99 × 3 and minority 0.11, 0.09, 0.04, 0.02 × 2.", "The electrons with a U may settle in several states, and this is the lowest that a search found in this cell.", "Spin–orbit coupling changes the gap by at most a third, and on average narrows the direct gaps by under a third of the least one, so the bands are taken not to be inverted by it."]}, "run_times": {"relaxation_and_ground_state": ["The learned potential PET-OMat, first guess at the structure, which DFT may not use (14 atoms): 9 s on 4 vCPUs (Intel Xeon).", "r²SCAN+U single point, 6 runs (spin-polarised): from 15 s (14 atoms, 4×4×4 k-mesh) to 23 s (28 atoms, 3×3×3 k-mesh, light settings) on 4 vCPUs (AMD EPYC), summing to 1.7 min.", "r²SCAN+U single point, 9 runs (spin-polarised): from 12 s (14 atoms, 5×5×5 k-mesh, light settings) to 32 s (28 atoms, 256 k-points) on 16 vCPUs (AMD EPYC), summing to 2.5 min.", "r²SCAN+U search for the lowest filling of the orbitals, 2 runs (spin-polarised, light settings): 18 s (14 atoms, 16 k-points) and 19 s (28 atoms, 8 k-points) on 4 vCPUs (AMD EPYC).", "r²SCAN+U relaxation, 2 runs (spin-polarised, 6 steps): 20 s (14 atoms, 6×6×6 k-mesh) and 26 s (28 atoms, 72 k-points) on 16 vCPUs (AMD EPYC).", "r²SCAN+U single point with band energies, 3 runs (28 atoms, spin-polarised): from 14 s (36 k-points, bands at 12 k-points) to 58 s (256 k-points, bands at 102 k-points) on 16 vCPUs (AMD EPYC), summing to 1.9 min.", "r²SCAN+U+SOC single point with band energies, 2 runs (28 atoms, 36 k-points): 38 s (bands at 12 k-points) and 40 s (with a search for the band edges over many further k-points) on 16 vCPUs (AMD EPYC).", "Together these used 1.9 vCPU-hours."]}}